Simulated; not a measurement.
{"reaction": "Sn(OiPr)4 → Sn(OiPr)3 + OiPr", "what": "Loss of OiPr from tetraisopropoxotin as a radical, in the gas", "ligands": {"OiPr": "isopropoxo"}, "about": "Each species is calculated as one uncharged molecule in vacuum, in its lowest form found, whatever its form in a real solid, liquid or vapour. Molecules are chosen to fill series, and some have never been made.", "series": ["Loss of OiPr from M(OiPr)4 as a radical, in the gas", "Loss of X from Sn(OiPr)3X as a radical, in the gas", "Loss of X from SnX4 as a radical, in the gas", "Loss of OiPr from Sn(OiPr)3Z as a radical, in the gas", "Loss of OiPr from Sn(OiPr)Z3 as a radical, in the gas", "Loss of OiPr from Sn(OiPr)ₙ(NMe2)₄₋ₙ as a radical, in the gas", "Loss of OiPr from Sn(OiPr)ₙCl₄₋ₙ as a radical, in the gas"], "method": {"program": "The DFT code, in Gaussian basis sets, with all electrons and scalar relativity (X2C).", "structures": "Shapes, conformers and spins were searched with the learned potential OrbMol-v2. The lowest few of each spin were then relaxed in PBE0-D3(BJ), which also gave the harmonic vibrations. That used x2c-TZVPPall on C and H, and the energies' basis on other atoms.", "energies": "Single points on those structures, each with a search for lower electronic states, in x2c-TZVPPall (quadruple zeta from K on) with added diffuse functions, and with no counterpoise correction. Open shells are unrestricted, and so is a singlet where that lowers it. Each species has the spin that is lowest in ωB97M-V, which is the main method. ωB97M(2) is a double hybrid.", "thermal_terms": "An ideal gas at 1 bar, of rigid rotors with PBE0-D3(BJ)'s unscaled harmonic vibrations. The entropy of modes under about 100 cm⁻¹ is damped by Grimme's formula. Only one conformer counts, so entropies and free energies of floppy molecules are rough. All the methods share these terms, and the spin–orbit shift.", "charges_and_bond_orders": "Intrinsic charges and spin populations come from the DFT code's own form of intrinsic atomic orbitals, and bond orders are Wiberg–Mayer indices in similar orbitals.", "spin_orbit_coupling": "Its shift is that of self-consistent two-component PBE0, in a triple-zeta basis with spin–orbit core potentials on heavy atoms. A light degenerate radical has its first-order lowering instead, and a free F, Cl or Br atom has its hydride's shift plus that lowering (an atom's from the DFT code's built-in PBE atom)."}, "check_against_measurements": "This reaction counts as unchecked, as the check had too few cases like it. On 36 measured main-group bond enthalpies (nearly all to H, halogens or alkyls, and none of them to Ga or In), ωB97M-V is off by a mean of 10 kJ/mol (3.1%), and passes the marks that were set beforehand.", "check_of_the_search": "Of 139 random reactions that were searched again, with 2.5 times the effort and other random starts, 0 of 263 species and 2 of 32 saddles came out over 4 kJ/mol lower. The largest fall in a barrier was 41 kJ/mol (13%). The reaction enthalpies moved by a mean of 0.1 kJ/mol (0.04%). That leaves out 1 whose repeat hadn't ended.", "products_less_reactants": {"enthalpy_at_298_K_kJ_per_mol": {"ωB97M-V": 325.0, "PBE0-D3(BJ)": 302.6, "r²SCAN-D4": 292.3, "ωB97M(2)": 332.3}, "agreement": "The 4 values agree on its sign. They span 40 kJ/mol, or 12% of ωB97M-V's.", "its_parts_kJ_per_mol": {"ωB97M-V electronic energy": 336.8, "spin–orbit shift": -0.2, "PBE0-D3(BJ) zero-point energy": -12.5, "heating to 298 K": 0.9}, "PBE0-D3(BJ)_entropy_at_298_K_J_per_mol_K": 208, "ωB97M-V_Gibbs_energy_at_1_bar_kJ_per_mol": {"298 K": 263, "500 K": 218, "700 K": 174}, "D3(BJ)_dispersion's_part_of_PBE0's_value_kJ_per_mol": 23.4}, "the_broken_bond_in_PBE0-D3(BJ)": {"ligand": "OiPr", "distances_Å": {"Sn–O": 1.952}, "bond_order": 0.73, "relaxed_force_constant_N_per_m": 317, "ligand's_intrinsic_charge_e": -0.44, "ligand's_Bader_charge_e": -0.61, "electronic_energy_to_part_the_unrelaxed_fragments_kJ_per_mol": 333, "their_relaxation_afterwards_kJ_per_mol": {"the rest": -15, "the ligand": -5}}, "ceilings_on_the_rate": {"method": "A rough ceiling, as no path was searched: the equilibrium constant, times the rate at which the two products would rejoin if every collision of hard spheres 5 Å across did so, and at most kT/h. A barrier to rejoining, a change of spin or the need to line up makes the real rate lower, perhaps by powers of ten. It's the forward rate alone, in the high-pressure limit, so a small molecule at a reactor's pressure can be far slower, and a surface far faster. The rates aren't checked against measurements, and an error of 10 kJ/mol changes one 8-fold at 300 °C. The methods share their entropies, whose error can be tenfold too, and isn't in the spread.", "200 °C": {"log10_of_the_rate_per_s": {"ωB97M-V": -15.0, "PBE0-D3(BJ)": -12.5, "r²SCAN-D4": -11.4, "ωB97M(2)": -15.8}, "spread_across_methods_in_powers_of_ten": 4.4, "in_ωB97M-V": {"set_by": "the products' parting", "ΔH_kJ_per_mol": 324, "log10_of_the_prefactor_of_exp(−ΔH/RT)_per_s": 20.7}}, "300 °C": {"log10_of_the_rate_per_s": {"ωB97M-V": -8.7, "PBE0-D3(BJ)": -6.7, "r²SCAN-D4": -5.7, "ωB97M(2)": -9.4}, "spread_across_methods_in_powers_of_ten": 3.6, "in_ωB97M-V": {"set_by": "the products' parting", "ΔH_kJ_per_mol": 323, "log10_of_the_prefactor_of_exp(−ΔH/RT)_per_s": 20.7}}, "400 °C": {"log10_of_the_rate_per_s": {"ωB97M-V": -4.3, "PBE0-D3(BJ)": -2.6, "r²SCAN-D4": -1.8, "ωB97M(2)": -4.9}, "spread_across_methods_in_powers_of_ten": 3.1, "in_ωB97M-V": {"set_by": "the products' parting", "ΔH_kJ_per_mol": 321, "log10_of_the_prefactor_of_exp(−ΔH/RT)_per_s": 20.6}}}, "species": [{"species": "Sn(OiPr)4", "name": "tetraisopropoxotin", "formula": "C12H28O4Sn", "spin": "singlet", "starts_relaxed": {"by the learned potential": 88, "by DFT, until clearly higher": 2}, "in_PBE0-D3(BJ)": {"bonds_to_the_centre": [{"ligand": "OiPr", "count": 4, "distances_Å": {"Sn–O": 1.952}, "bond_order": 0.73, "relaxed_force_constant_N_per_m": 317, "ligand's_intrinsic_charge_e": -0.44}], "angles_degrees": {"O–Sn–O": [107, 108, 114]}, "centre's_charge_e": {"intrinsic": 1.76, "Bader": 2.45}, "dipole_moment_D": 0.01, "highest_filled_level_eV": -7.6, "orbital_gap_eV": 6.78, "zero_point_energy_kJ_per_mol": 1030.3, "entropy_at_298_K_J_per_mol_K": 669, "strongest_harmonic_infrared_bands_[cm⁻¹,km/mol]": [[576, 154], [998, 400], [1163, 468], [1195, 173], [3125, 198]], "atoms_Å": "Sn 0.000 0.000 0.000; C 1.645 0.549 3.178; C 1.810 -0.656 2.273; C 0.844 -1.770 2.626; O 1.706 -0.277 0.907; H 1.819 0.277 4.222; H 2.358 1.328 2.904; H 0.634 0.953 3.090; H 2.833 -1.039 2.376; H -0.190 -1.415 2.571; H 0.958 -2.614 1.943; H 1.014 -2.124 3.645; C -1.121 -1.737 -2.969; C -0.489 -2.365 -1.743; C 1.016 -2.486 -1.875; O -0.862 -1.656 -0.568; H -0.914 -2.333 -3.861; H -2.203 -1.670 -2.846; H -0.725 -0.730 -3.126; H -0.907 -3.369 -1.603; H 1.468 -1.504 -2.053; H 1.281 -3.124 -2.720; H 1.453 -2.910 -0.970; C -3.219 -0.406 1.608; C -2.613 0.894 1.116; C -3.030 1.216 -0.305; O -1.200 0.877 1.265; H -4.310 -0.359 1.585; H -2.906 -0.606 2.634; H -2.896 -1.237 0.976; H -2.948 1.709 1.769; H -2.746 0.405 -0.983; H -4.114 1.334 -0.374; H -2.559 2.138 -0.649; C 2.696 1.602 -1.801; C 1.284 2.129 -1.638; C 1.150 3.038 -0.433; O 0.351 1.058 -1.602; H 2.761 0.958 -2.679; H 2.989 1.024 -0.921; H 3.405 2.424 -1.925; H 1.014 2.700 -2.535; H 1.449 2.513 0.481; H 1.796 3.913 -0.531; H 0.121 3.380 -0.315"}}, {"species": "Sn(OiPr)3", "name": "triisopropoxotin", "formula": "C9H21O3Sn", "spin": "doublet", "⟨S²⟩_in_ωB97M-V": 0.757, "starts_relaxed": {"by the learned potential": 72, "by DFT, until clearly higher": 2}, "in_PBE0-D3(BJ)": {"bonds_to_the_centre": [{"ligand": "OiPr", "count": 3, "distances_Å": {"Sn–O": 1.986}, "bond_order": 0.77, "relaxed_force_constant_N_per_m": 253, "ligand's_intrinsic_charge_e": -0.42}], "angles_degrees": {"O–Sn–O": [105]}, "centre's_charge_e": {"intrinsic": 1.26, "Bader": 1.77}, "centre's_intrinsic_spin_population": 0.54, "dipole_moment_D": 0.61, "highest_filled_level_eV": -6.28, "orbital_gap_eV": 2.71, "zero_point_energy_kJ_per_mol": 769.8, "entropy_at_298_K_J_per_mol_K": 578, "strongest_harmonic_infrared_bands_[cm⁻¹,km/mol]": [[994, 239], [1157, 310], [1192, 134], [3005, 103], [3125, 162]], "atoms_Å": "Sn 0.000 0.000 0.000; C -1.761 -0.364 3.202; C -0.329 0.096 3.009; C 0.652 -1.059 3.095; O -0.196 0.818 1.799; H -1.891 -0.828 4.182; H -2.444 0.484 3.128; H -2.028 -1.094 2.434; H -0.077 0.816 3.799; H 0.606 -1.538 4.075; H 1.674 -0.709 2.934; H 0.410 -1.819 2.344; C -3.162 -1.525 -1.074; C -1.813 -2.214 -0.989; C -1.066 -2.158 -2.309; O -1.049 -1.684 0.078; H -3.673 -1.575 -0.112; H -3.031 -0.475 -1.344; H -3.794 -2.001 -1.826; H -1.969 -3.270 -0.731; H -0.091 -2.641 -2.220; H -0.924 -1.117 -2.620; H -1.628 -2.663 -3.098; C -2.228 2.917 -0.059; C -1.145 2.591 -1.070; C 0.176 3.251 -0.717; O -1.015 1.189 -1.224; H -1.932 2.573 0.934; H -2.405 3.995 -0.016; H -3.163 2.425 -0.334; H -1.457 2.957 -2.057; H 0.945 2.987 -1.445; H 0.501 2.937 0.280; H 0.076 4.339 -0.704"}}, {"species": "OiPr", "name": "isopropoxyl radical", "formula": "C3H7O", "smiles": "CC(C)[O]", "spin": "doublet", "⟨S²⟩_in_ωB97M-V": 0.754}], "run_times": ["search over shapes, conformers and spins, with the learned potential OrbMol-v2, 3 runs (11 to 45 atoms): 14 to 1,500 s each on 4 vCPUs (AMD EPYC).", "PBE0-D3(BJ) relaxations and vibrations, in the DFT code, 2 runs (34 to 45 atoms): 1,113 to 2,086 s each on 16 vCPUs (AMD EPYC, Intel Xeon).", "single points in four functionals, with PBE0's charges and bond orders, in the DFT code, 2 runs (34 to 45 atoms): 285 to 441 s each on 16 vCPUs (AMD EPYC).", "PBE0-D3(BJ) relaxations and vibrations, in the DFT code (11 atoms): 35 s on 4 vCPUs (AMD EPYC).", "single points in four functionals, with PBE0's charges and bond orders, in the DFT code (11 atoms): 49 s on 4 vCPUs (AMD EPYC).", "PBE0 single points without and with spin–orbit coupling, in the DFT code, 2 runs (34 to 45 atoms): 51 to 256 s each on 16 vCPUs (AMD EPYC).", "PBE0 single points without and with spin–orbit coupling, in the DFT code (11 atoms): 33 s on 4 vCPUs (AMD EPYC).", "PBE0-D3(BJ) single points of the two unrelaxed fragments, in the DFT code (34 atoms): 25 s on 16 vCPUs (AMD EPYC)."]}